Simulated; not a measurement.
{"formula": "C18H14Cl2N2O2", "space_group": "P-1", "property": "spin–orbit splittings at the band edges", "method": {"name": "r²SCAN with spin–orbit coupling", "program": "dft", "known_error": "In our tests on 11 semiconductors with no atom heavier than tellurium, r²SCAN's split-off energies were typically 5% under the measured ones (in Carrier and Wei, arXiv:cond-mat/0403409), while its gaps are usually too narrow, and its spin splittings have had only one test against measurement (Sakano et al., arXiv:1205.3005)."}, "notes": ["The bands, and so the gap, were made self-consistent with spin–orbit coupling, with no atom moved.", "The crystal has an inversion, which with time reversal keeps every level twofold, so no band's spins are split.", "Coordinates of k are in the reciprocal axes of the conventional cell.", "The remaining notes are on the crystal's structure and ground state.", "In a crystal of molecules, the gap in r²SCAN+rVV10 was typically 35 to 45% narrower than by G₀W₀ in our tests."], "caution": "The crystal's structure or ground state is in some doubt; see the notes after the results.", "structure": {"cell": {"a": 6.685, "b": 9.247, "c": 13.482, "alpha": 104.36, "beta": 101.68, "gamma": 97.42}, "sites": [["C", "2i", 0.0235, 0.259, 0.1677], ["C", "2i", 0.0378, 0.9912, 0.1319], ["C", "2i", 0.0674, 0.8903, 0.8427], ["C", "2i", 0.0945, 0.6158, 0.8172], ["C", "2i", 0.1192, 0.5399, 0.8955], ["C", "2i", 0.247, 0.7394, 0.3333], ["C", "2i", 0.2266, 0.8904, 0.3605], ["C", "2i", 0.2243, 0.2872, 0.153], ["C", "2i", 0.1857, 0.5707, 0.732], ["C", "2i", 0.2713, 0.6657, 0.4116], ["C", "2i", 0.2375, 0.0231, 0.1182], ["C", "2i", 0.2326, 0.4243, 0.8919], ["C", "2i", 0.2512, 0.8956, 0.5321], ["C", "2i", 0.27, 0.7434, 0.5142], ["C", "2i", 0.3329, 0.1703, 0.1287], ["C", "2i", 0.2897, 0.4479, 0.7253], ["C", "2i", 0.3147, 0.665, 0.5989], ["C", "2i", 0.3157, 0.3775, 0.8053], ["H", "2i", 0.0348, 0.1249, 0.878], ["H", "2i", 0.0338, 0.6871, 0.6295], ["H", "2i", 0.0539, 0.5794, 0.9623], ["H", "2i", 0.2444, 0.6814, 0.2526], ["H", "2i", 0.2085, 0.954, 0.3028], ["H", "2i", 0.1972, 0.1723, 0.4616], ["H", "2i", 0.2246, 0.9153, 0.8341], ["H", "2i", 0.2946, 0.5491, 0.3949], ["H", "2i", 0.2993, 0.4026, 0.1624], ["H", "2i", 0.3135, 0.3062, 0.4316], ["H", "2i", 0.2567, 0.372, 0.956], ["H", "2i", 0.3467, 0.4071, 0.656], ["H", "2i", 0.401, 0.2851, 0.7993], ["H", "2i", 0.4887, 0.1937, 0.1178], ["O", "2i", 0.1855, 0.272, 0.4509], ["O", "2i", 0.4823, 0.6219, 0.6149], ["N", "2i", 0.167, 0.6452, 0.6518], ["N", "2i", 0.2304, 0.9681, 0.4589], ["Cl", "2i", 0.2672, 0.0053, 0.659], ["Cl", "2i", 0.3692, 0.8742, 0.0859]], "relaxed_in": "r²SCAN+rVV10", "starting_structure": "a measured one from the Crystallography Open Database"}, "values": {"r²SCAN_gap_without_the_coupling_eV": 3.43, "r²SCAN_gap_with_the_coupling_eV": 3.43, "valence_top_at": "near k = (0.37, 0.17, −0.21)", "conduction_bottom_at": "zone-boundary point k = (0.5, −0.5, 0)", "valence_spin_splitting_meV": 0, "valence_spin_splitting_coefficient_α_eV_Å": 0, "conduction_spin_splitting_meV": 0, "conduction_spin_splitting_coefficient_α_eV_Å": 0}, "ground_state": {"method": "r²SCAN+rVV10", "program": "dft", "energy_above_hull_meV_per_atom": 266, "magnetic_order": "none"}, "notes_on_the_results": {"notes": ["Without the coupling, neither edge is a threefold level that lies clear of the other bands, so no split-off energy is given.", "The remaining notes are on the crystal's structure and ground state.", "The crystal's relaxation moved far from the starting structure.", "Its volume ends 9% smaller than in the measured structure from which it began. The calculation leaves out thermal and zero-point expansion."]}, "run_times": {"this_property": ["r²SCAN single point, 2 runs (76 atoms): 31 s (16 k-points) and 43 s (60 k-points) on 16 vCPUs (Intel Xeon).", "r²SCAN single point with band energies, 2 runs (76 atoms, 16 k-points): 27 s (bands at 22 k-points) and 59 s (bands at 70 k-points) on 16 vCPUs (Intel Xeon).", "r²SCAN+SOC single point with band energies (76 atoms, 16 k-points, with a search for the band edges over many further k-points): 53 s on 16 vCPUs (Intel Xeon).", "Together these used 57 vCPU-minutes."]}}